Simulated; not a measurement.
{"formula": "Na2PdBr5", "space_group": "Cmcm", "property": "optical response and colour of a metal", "method": {"name": "r²SCAN+rVV10", "program": "dft", "known_error": "In our tests on 21 metals, its reflectance near 633 nm missed the measured one by 4 percentage points in the median, but by 19 to 28 in copper, TiN and AuAl₂, and in an earlier test by 38 in VN."}, "notes": ["The spectrum is that of independent particles, without local fields or spin–orbit coupling. The free electrons' damping isn't calculated, but taken as 0.1 eV. The transitions between bands are smeared by 0.1 eV, and their lifetimes, which would smooth peaks and dips, are left out.", "A reflectance is a flat surface's at normal incidence, and the colour is that of its mirror reflection in daylight. They and ε are means over polarisations. The film is free-standing and has that mean ε, and the sunlight is AM1.5G. The sphere is far smaller than the wavelength, and a value for a range is a mean over photon energy. The dip is the lowest clear local minimum from 390 to 750 nm, and its place is only rough.", "The lowest plasmon is taken as the first energy at which ε₁ rises through zero with an ε₂ under 2, or under 5 if that zero is sharp. The strongest peak of energy loss can lie far higher."], "caution": "Some of these results are doubtful; see the notes after them.", "structure": {"cell": {"a": 5.556, "b": 13.127, "c": 12.703}, "sites": [["Na", "8f", 0, 0.1717, 0.0753], ["Pd", "4c", 0, 0.8128, 0.25], ["Br", "4c", 0, 0.3136, 0.25], ["Br", "8f", 0, 0.0541, 0.6152], ["Br", "8f", 0, 0.3214, 0.6098]], "relaxed_in": "r²SCAN+rVV10", "starting_structure": "a calculated one from the Alexandria database"}, "values": {"unscreened_plasma_energy_of_free_electrons_eV": 2.22, "least_unscreened_plasma_energy_over_polarisations_eV": 0.13, "polarisation_of_plasmon_and_onset": "along a", "lowest_plasmon_eV": 2.28, "interband_onset_eV": 1.01, "width_of_clear_window_above_plasmon_eV": 0.14, "reflectance_percent": {"450 nm": 16, "550 nm": 23, "633 nm": 32, "650 nm": 34}, "permittivity_at_633_nm": {"ε1": 3.3, "ε2": 4.9}, "dip_in_reflectance": {"wavelength_nm": 410, "reflectance_percent": 8}, "interband_ε2": {"0.5 eV": 0.02, "0.75 eV": 0.23, "1 eV": 0.66, "1.25 eV": 1.2, "1.5 eV": 1.6, "2 eV": 4.7, "3 eV": 1.6, "5 eV": 0.29}, "colour_CIELAB": {"L*": 57, "a*": 6, "b*": 16, "C*": 17}, "sunlight_absorbed_by_an_opaque_piece_percent": 67, "daylight_through_a_10_nm_film_percent": 65, "width_of_hyperbolic_range_eV": 1.51, "absorption_of_a_small_sphere_in_water_um2_per_um3": {"400 to 700 nm": 19, "700 to 1350 nm": 17}, "mean_interband_ε2_from_800_to_2500_nm": 0.75}, "ground_state": {"method": "r²SCAN+rVV10", "program": "dft", "energy_above_hull_meV_per_atom": 51, "magnetic_order": "none"}, "notes_on_the_results": {"notes": ["The free electrons' plasma energy is 2.22 eV (3.8 along a, 0.1 along b and 0.3 along c). The plasmon is given for light polarised along a, where the crystal conducts best. With the transitions between bands, the lowest plasmon lies at 2.28 eV, where that polarisation's ε₁ rises through zero and ε₂, with the free electrons' part, is 0.95. By axis, the lowest plasmons are: 2.28 eV along a, none under 8 eV along b and 3.98 eV along c.", "Up to 8 eV, the mean ε₂ of the transitions between bands has local peaks of 5.1 at 1.9 eV and 3.4 at 3.6 eV. For light polarised along a, the ε₂ of the transitions between bands first reaches 1 at 1.01 eV. It stays under 1 from the plasmon up to 2.42 eV, which is a clear window of 0.14 eV.", "At 633 nm, by axis, ε is −1.0 + 1.3i along a, 3.9 + 4.8i along b and 7.0 + 8.6i along c. Depending on the polarisation, it reflects 40% along a, 23% along b and 33% along c, a contrast of 17 points.", "Between 0.5 and 5 eV, a small sphere of it in water absorbs with its most prominent peak at 3.80 eV, where its cross-section for each volume is 36 μm² per μm³ and ε is −0.81 + 3.2i for the polarisation that absorbs most. The sphere's plasmon needs ε₁ near −3.5 and a small ε₂.", "From 0.3 eV, the lowest energy that is looked at, to 1.81 eV the crystal is hyperbolic: ε₁ is negative for one polarisation and positive for another, and in both larger in size than ε₂. The loss matters least at 0.76 eV, where ε is −21 + 3.5i along a, 6.3 + 0.07i along b and 7.1 + 0.41i along c. Its upper end is set by the negative ε₁, and just beyond it ε is −1.4 + 1.4i along a.", "Its free electrons move almost only along one direction. Such a metal often opens a gap by a Peierls distortion, which needs a larger cell or less symmetry than the relaxation allows.", "The remaining notes are on the crystal's structure and ground state.", "In our runs, under 1% of the halogen-rich crystals that began from a measured structure were metals without moments. So the real crystal may distort, split its valences or take moments, and have a gap, though HSE06 seldom opened one in such a metal's own structure."]}, "run_times": {"this_property": ["r²SCAN+rVV10 single point with independent-particle optics (16 atoms, 144 k-points, 208 bands, k·p interpolation between the k-points): 90 s on 16 vCPUs (Intel Xeon)."]}}